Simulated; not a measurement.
{"formula": "CdInPuCl6", "space_group": "P-31c", "property": "relaxed structure and formation energy", "method": {"name": "r²SCAN+rVV10", "program": "dft", "known_error": "On compounds of Pa to Cm in our tests, with or without rVV10, it missed over 50 measured formation enthalpies by 0.07 to 0.08 eV per atom and 147 volumes by 2.2% on average."}, "notes": ["A learned potential took the relaxation's first steps, and DFT finished it. No distortion of lower symmetry was looked for, except any that an order of spins or orbitals brings, so the crystal may be unstable against one.", "The values with spin–orbit coupling rest on a further run, with no atom moved and the spins started along c. All the others leave it out. With Pa to Cm we haven't tested the coupling's effect on the formation energy against measurement, and it can differ much between functionals and between programs.", "The hull is built from a list of measured and predicted phases of these elements, in the same method. Most of those were relaxed by a learned potential and then loosely by DFT, which in a few left the potential's cell as it was.", "In our tests the cohesive energies of Th to Cm missed by up to 1 eV per atom.", "The density takes Pu's mass number as 244.", "Our list of phases has no other structure of this formula, so none was compared.", "A partly filled 5f shell has several states in r²SCAN, and a calculation can end in one that is up to 0.1 eV per atom above the lowest, with another gap and another ranking of the magnetic orders.", "The moments on plutonium are the spins alone, without the orbital moment, which opposes the spin and is usually as large or larger. The real moments on plutonium, and their order, may be quite different, or they may vanish. With five 5f electrons plutonium's real moment is about 1 μB at most, and with six it is zero, so a larger spin here doesn't mean a larger real moment.", "Plutonium has no stable isotope, so this crystal is radioactive.", "With spin–orbit coupling a gap in r²SCAN+rVV10 is usually too narrow, so it needn't be nearer the real one than the gap without.", "r²SCAN+rVV10 can choose the wrong magnetic order, or give one to a crystal that really has none."], "caution": "Some of these results are doubtful; see the notes after them.", "structure": {"cell": {"a": 6.992, "c": 13.058}, "sites": [["Cd", "2c", "1/3", "2/3", 0.25], ["In", "2b", 0, 0, 0], ["Pu", "2d", "2/3", "1/3", 0.25], ["Cl", "12i", 0.0104, 0.3756, 0.1338]], "relaxed_in": "r²SCAN+rVV10", "before_relaxation": {"source": "a calculated one from the Alexandria database", "space_group": "P-31c", "cell": {"a": 7.082, "c": 13.645}, "sites": [["Cd", "2c", "1/3", "2/3", 0.25], ["In", "2b", 0, 0, 0], ["Pu", "2d", "2/3", "1/3", 0.25], ["Cl", "12i", 0.0067, 0.3707, 0.1397]]}}, "values": {"formation_energy_eV_per_atom": -1.756, "energy_above_hull_meV_per_atom": 67, "cohesive_energy_eV_per_atom": 3.48, "band_gap_eV": 1.1, "gap_is_direct": true, "least_direct_gap_eV": 1.1, "density_g_per_cm3": 4.11, "volume_Å3_per_atom": 30.72, "magnetic_order": "ferromagnetic", "kind_of_order_is_decided_in_this_method": false, "net_moment_μB_per_formula_unit": 5.0, "formation_energy_with_spin_orbit_eV_per_atom": -1.741, "band_gap_with_spin_orbit_eV": 0.95, "dimensions_of_bonding": 3, "is_polar": false, "nearest_neighbours_Å": {"Cd–Cl": 2.64, "Pu–Cl": 2.73, "In–Cl": 3.12}, "neighbours": {"Cd": "6 Cl at 2.64 Å [CdCl₆ octahedron, angles 84 to 96°]", "In": "6 Cl at 3.12 Å [InCl₆ octahedron]", "Pu": "6 Cl at 2.73 Å [PuCl₆ octahedron, angles 81 to 96°]", "Cl": "1 Cd at 2.64 Å, 1 Pu at 2.73 Å and 1 In at 3.12 Å"}, "lowest_mixture_of_other_formulas": [{"formula": "CdInCl3", "space_group": "Pnma", "share_of_atoms": 0.556, "formation_energy_eV_per_atom": -1.271, "structure_is_by_analogy": true}, {"formula": "PuCl3", "space_group": "P6_3/m", "share_of_atoms": 0.444, "formation_energy_eV_per_atom": -2.514, "structure_is_from": "the Materials Project"}], "energy_above_that_mixture_meV_per_atom": 67}, "notes_on_the_results": {"notes": ["The lowest orders that were compared lie within 1 meV per magnetic atom of each other, so in this method the crystal would order only below about 10 K, if at all, unless other pairs of spins couple more strongly.", "Through its 6 Cl, Cd shares edges with 3 Pu, and corners with 6 In. Through its 6 Cl, In shares corners with 6 Cd and 6 Pu. Through its 6 Cl, Pu shares edges with 3 Cd, and corners with 6 In.", "The formation energy is relative to hcp Cd, fcc In, distorted δ-Pu (not its usual form, antiferromagnetic in r²SCAN+rVV10, unlike the real metal) and Cl₂ molecules.", "The magnetic order is undecided, since the lowest states are too close to rank with confidence.", "A distortion to a lower symmetry strains the crystal by up to 0.4% and shifts atoms by up to 0.03 Å, which is averaged out in the structure that is given.", "The band gap is direct, at M. Both edges of the gap belong to the majority spin. The valence bands are as high at Γ, to within 0.01 eV. r²SCAN puts the filled 5f levels of plutonium too high and the empty ones too low, so the real gap may be much wider than r²SCAN's, as it was by 1.5 to 2 eV in our tests of three dioxides."]}, "run_times": {"relaxation_and_ground_state": ["The learned potential PET-OMat, first guess at the structure, which DFT may not use (18 atoms): 7 s on 4 vCPUs (AMD EPYC).", "r²SCAN+rVV10 single point, 23 runs (spin-polarised): from 30 s (18 atoms, 48 k-points, light settings) to 4.0 min (18 atoms, 75 k-points) on 16 vCPUs (Intel Xeon), summing to 37 min.", "r²SCAN+rVV10 relaxation, 4 runs (spin-polarised): from 2.6 min (18 atoms, 196 k-points, 2 steps) to 15 min (36 atoms, 48 k-points, 2 steps) on 16 vCPUs (Intel Xeon), summing to 32 min.", "r²SCAN+rVV10 relaxation (36 atoms, 12 k-points, spin-polarised, 12 steps): 55 min on 32 vCPUs (Intel Xeon).", "r²SCAN+rVV10 relaxation, with its SCF unconverged (36 atoms, 12 k-points, spin-polarised): 5.6 min on 16 vCPUs (Intel Xeon).", "r²SCAN+rVV10 single point with band energies, 3 runs (18 atoms, spin-polarised): from 46 s (12 k-points, bands at 14 k-points) to 3.0 min (75 k-points, bands at 43 k-points) on 16 vCPUs (Intel Xeon), summing to 6.2 min.", "r²SCAN+rVV10+SOC single point with band energies, 2 runs (18 atoms, 12 k-points): 4.5 min (bands at 14 k-points) and 31 min (with a search for the band edges over many further k-points) on 16 vCPUs (Intel Xeon).", "Together these used 60 vCPU-hours."]}}